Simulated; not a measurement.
{"property": "capture of carriers at a defect's level", "host": "α-Al₂O₃", "formula": "Al2O3", "space_group": "R-3c", "defect": "C on a site of Al next to Ge on a site of Al", "symbol": "C_Al–Ge_Al", "level": "(0/-1)", "method": "Every value is calculated by DFT, and not measured, in our plane-wave PAW DFT code. Each is under its method's name: the screened hybrid HSE06; DD-r²SCAN, which is r²SCAN with a share of 1/ε∞ = 0.322 of unscreened exact exchange; the middle-range hybrid HISS; or plain r²SCAN, whose gap is too narrow. The cell has 190 sites, on r²SCAN's lattice, with one mean-value k-point and smooth cutoffs centred on 510 eV (HSE06 and HISS) and 540 eV (DD-r²SCAN and r²SCAN). Each charge's start came from a search of many sites, shapes and spins in r²SCAN and HSE06, on an earlier build. HSE06 relaxed those starts. To find two states that a downhill path joins, one charge's structure is then given the other charge and relaxed. Each method relaxed both states at those spins, and followed each along the line through the minima, with closed shells kept unpolarised. Lower electronic states were searched for at both minima's structures, and not at the other points. The points take a looser SCF tolerance than the default, which moved a test's energy by under 0.2 meV. Where the carrier leaves its orbital on the defect, the difference of the two curves is extended as a straight line. Levels have Kumagai and Oba's correction (Phys. Rev. B 89, 195205), and count from that method's own band edges. The ions beyond the cell are added, as a second vibration that a point charge displaces, to the relaxation energies, Huang–Rhys factors, light, barriers and cross-sections. Cross-sections follow Alkauskas, Yan and Van de Walle (Phys. Rev. B 90, 075202), on each method's anharmonic curves. All take HSE06's electron–phonon coupling with the bands within 26 meV of the edge, uncorrected for the cell's charge, and a point charge's Sommerfeld factor at HSE06's harmonic mean mass. That analysis is by our own code. There is no spin–orbit coupling, dispersion term, vibrational entropy or narrowing of the gap by vibrations.", "lab_check": {"result": "This kind missed most of the marks that were set before it was compared with measurements. Only its levels passed. The figures are HSE06's, mostly for Si, Ge and GaN, and no gate oxide or silicon nitride was checked.", "levels": "Passed in HSE06 and DD-r²SCAN, and missed in the other two. 55 of 57 were found, and missed by 0.13 eV on average (10% of the gap), and by up to 0.67. DD-r²SCAN's missed by 0.13, HISS's by 0.18 and r²SCAN's by 0.28. Differences within a host missed by 0.14 eV, which is 90% of their mean size, though those over 0.2 eV had the right sign in 93% of pairs. The only three in oxides (Ga₂O₃ and ZnO) were all about 0.4 eV too shallow (34 to 71% of their depth). HSE06's gaps of GaN and AlN are 8% too narrow, and the other hybrids' 5 to 16% too wide. Oxides' gaps may be further off.", "relaxation_energies": "Missed. 20 were too large by 0.17 eV on average (53% of the measured mean), as an offset and not a factor, and the other hybrids' were larger still. In GaN about 0.07 eV of that comes from how the measured ones are defined. Changes within a host were good to 28%, and those over 0.1 eV had the right sign in 96% of pairs. Ten phonon energies were 37% too low, largely as they leave out the ions beyond the cell.", "light": "Missed. All 16 energies were too low, by 0.45 eV on average (17%; DD-r²SCAN's missed by 12% and HISS's by 11%) and by up to 1.3 in ZnO, though changes over 0.2 eV within a host all had the right sign. Ten widths in GaN were within 11% on average, but their order was unreliable.", "cross_sections": "Missed badly. 30 of 44 got a value. The 16 that release under three times their relaxation energy were off by a median factor of 10, and by up to 10⁵. The other 14 were off by a median factor of about 6,000, and by up to 10¹⁰ or more, nearly all too low, as were all 7 at attractive centres.", "barriers": "Missed. The cross-sections' own had a value for only 11, which missed by 0.02 eV on average, or as much as their size. Of the 16 classical barriers on the curves, 8 were under 0.1 eV, and the rest were 0.12 to 2.3 eV. So a high barrier or a small cross-section here doesn't show that the real capture is slow."}, "known_error": "A random sample, of 69 levels of 25 defects, was repeated in HSE06 in a cell about twice as large, at one k-point. In gaps over 2 eV the levels moved by 0.3% of the gap on average, the relaxation energies by 1.5% of their mean and the barriers by 5% of theirs. In narrower gaps those were 1.3%, 7% and 27%, the last mostly in a few cases. Cross-sections typically moved under twofold, but at worst by over 10⁵ (in Ge). By the later, fuller set of those repeats, about one in nine distances between the minima, and one in seven Huang–Rhys factors, moved by 10% or more. Searching 26 crossings in all coordinates changed their barriers by about 20% of their mean, and lowered 5 by over 0.1 eV. In a small cell, VASP's HSE06 repeated 172 sums of the two relaxation energies to 0.3% of their mean in the wider gaps, and to 0.5% in the narrower. In one more it ended in another electronic state, and was 55% higher. A barrier that rests on an extended curve is rough. Searching 61 defects again, with three times the random moves, found a lower state at 7 of their 183 stable charges (4%).", "definitions": "Q is the mass-weighted distance along the straight line from the higher charge's minimum (x = 0) to the lower's (x = 1). A charge's relaxation energy is its energy at the other's structure above its own minimum. Its phonon energy is from the cell's curvature along Q about that minimum, and its Huang–Rhys factor counts the phonons in its relaxation. A barrier on the curves is the least classical energy at which the two states meet, with the carrier at its band's edge. Tunnelling or a crossing off the line can make a real activation energy far lower, and a repulsive centre's field adds to it. Marcus's is (released − λ)²/4λ, for the mean relaxation energy λ, where the two are within twofold. A capture is inverted if it releases more than the final charge's relaxation energy. Light's energies are vertical ones, between the level and that band's edge. They're given where they lie in the gap and both charges keep the carrier on the defect, and don't show that it glows. A width is at half height, for a Gaussian. It takes one vibration along the line for all those in the cell, and so is narrower than they would give wherever soft and stiff ones both take part. A cross-section is for direct capture by many phonons alone, into one final structure, and is the coefficient over √(3kT/m), with the density-of-states mass. It leaves out capture through excited or hydrogen-like states, other vibrations, Auger capture and light, so a real one can be far larger. The carrier is taken to be in its band, though many oxides trap holes by themselves. A host's atom between the sites, with an empty site beside it, has sometimes just swung aside by about 1 Å, with its bonds whole. A small v is a vacancy.", "notes_with_values_in_HSE06_unless_they_name_another_method": ["Some of these results are doubtful; see the notes after them."], "band_gap_eV": {"HSE06": 8.11, "DD-r²SCAN": 10.15, "HISS": 9.45, "r²SCAN": 7.15}, "level_above_valence_band_eV": {"HSE06": 6.77, "DD-r²SCAN": 7.9, "HISS": 7.51, "r²SCAN": 5.93}, "distance_between_the_minima_u½Å": {"HSE06": 2.04, "DD-r²SCAN": 2.28, "HISS": 2.23, "r²SCAN": 2.0}, "longest_move_of_an_atom_Å": {"HSE06": 0.22, "DD-r²SCAN": 0.24, "HISS": 0.23, "r²SCAN": 0.22}, "part_of_each_relaxation_energy_from_ions_beyond_the_cell_eV": 0.39, "states": [{"charge": 0, "net_spin_μB": 0, "structure_in_HSE06": "One C lies between the sites, with 3 O at 1.48 Å and 1 Al at 2.09 Å. One Ge lies on a 6-fold site of Al, with 6 O at 1.85 to 1.93 Å. A 6-fold site of Al is empty, 1.43 Å from the C and 2.48 Å from the Ge. Those two atoms are 3.91 Å apart.", "relaxation_energy_eV": {"HSE06": 2.05, "DD-r²SCAN": 2.28, "HISS": 2.27, "r²SCAN": 1.99}, "phonon_energy_meV": {"HSE06": 64, "DD-r²SCAN": 63, "HISS": 64, "r²SCAN": 64}, "Huang_Rhys_factor": {"HSE06": 29.0, "DD-r²SCAN": 34.0, "HISS": 33.0, "r²SCAN": 28.0}}, {"charge": -1, "net_spin_μB": 1, "structure_in_HSE06": "One C lies between the sites, with 3 O at 1.48 Å and 1 Al at 2.10 Å. One Ge lies on a 6-fold site of Al, with 6 O at 1.88 to 2.18 Å. A 6-fold site of Al is empty, 1.45 Å from the C and 2.40 Å from the Ge. Those two atoms are 3.85 Å apart.", "relaxation_is_a_rough_one_from_an_extended_curve_in": "HSE06, DD-r²SCAN, HISS and r²SCAN", "relaxation_energy_eV": {"HSE06": 2.01, "DD-r²SCAN": 2.4, "HISS": 2.39, "r²SCAN": 1.88}, "phonon_energy_meV": {"HSE06": 57, "DD-r²SCAN": 55, "HISS": 56, "r²SCAN": 58}, "Huang_Rhys_factor": {"HSE06": 32.0, "DD-r²SCAN": 40.0, "HISS": 39.0, "r²SCAN": 29.0}}], "electron_capture": {"reaction": "C_Al–Ge_Al(0) + e⁻ → C_Al–Ge_Al(-1)", "centre": "neutral", "energy_released_eV": {"HSE06": 1.34, "DD-r²SCAN": 2.25, "HISS": 1.93, "r²SCAN": 1.22}, "barrier_rests_on_an_extended_curve_in": "HSE06, DD-r²SCAN, HISS and r²SCAN", "barrier_on_the_curves_eV": {"HSE06": 0.06, "DD-r²SCAN": 0.0, "HISS": 0.02, "r²SCAN": 0.07}, "Marcus's_barrier_eV": {"HSE06": 0.06, "DD-r²SCAN": 0.0, "HISS": 0.02, "r²SCAN": 0.07}, "absorbed_light_that_frees_the_carrier_eV": {"HSE06": 3.4, "DD-r²SCAN": 4.54, "HISS": 4.21, "r²SCAN": 3.21}, "doubts_on_the_cross_section": "A value over 1.1e-13 cm² passes what s-wave scattering allows at 300 K, so it only shows that the capture is very fast.", "direct_multiphonon_cross_section_at_300_K_cm²": {"HSE06": 2e-14, "DD-r²SCAN": 1.3e-13, "HISS": 6.9e-14, "r²SCAN": 1.7e-14}, "its_range_among_the_hybrids_in_decades": 0.8, "in_HSE06": {"coupling_eV_per_u½Å": 0.19, "coupling_taken_at": "C_Al–Ge_Al(-1)", "Sommerfeld_factor_at_300_K": 1.0, "coefficient_at_300_K_cm³_per_s": 3.8e-07, "cross_section_cm²": {"150 K": 2.4e-14, "450 K": 2e-14}, "its_activation_energy_near_300_K_eV": 0.0}}, "hole_capture": {"reaction": "C_Al–Ge_Al(-1) + h⁺ → C_Al–Ge_Al(0)", "centre": "attractive", "energy_released_eV": {"HSE06": 6.77, "DD-r²SCAN": 7.9, "HISS": 7.51, "r²SCAN": 5.93}, "barrier_on_the_curves_eV": {"HSE06": "over 2.5", "DD-r²SCAN": "over 2.5", "HISS": "over 2.5", "r²SCAN": "over 2.5"}, "Marcus's_barrier_eV": {"HSE06": "over 2.5", "DD-r²SCAN": "over 2.5", "HISS": "over 2.5", "r²SCAN": 2.06}, "emitted_light_eV": {"HSE06": 4.72, "DD-r²SCAN": 5.61, "HISS": 5.24, "r²SCAN": 3.94}, "its_width_at_0_K_eV": {"HSE06": 0.82, "DD-r²SCAN": 0.84, "HISS": 0.84, "r²SCAN": 0.81}, "doubts_on_the_cross_section": "In HSE06 the capture releases over three times its relaxation energy, where one vibration gives far too little, and other routes usually take over. An attractive centre often captures much faster through its hydrogen-like states.", "direct_multiphonon_cross_section_at_300_K_cm²": {"HSE06": "under 1e-24", "DD-r²SCAN": "under 1e-24", "HISS": "under 1e-24", "r²SCAN": "under 1e-24"}, "in_HSE06": {"coupling_eV_per_u½Å": 0.091, "coupling_taken_at": "C_Al–Ge_Al(-1)", "Sommerfeld_factor_at_300_K": 15.0}}, "agreement_between_methods": {"the_level_lies": {"in the gap's upper half": "HSE06, DD-r²SCAN, HISS and r²SCAN"}, "the_lower_barrier_on_the_curves_is": {"the electron's": "HSE06, DD-r²SCAN, HISS and r²SCAN"}, "the_electron's_capture_is": {"not inverted": "HSE06, DD-r²SCAN, HISS and r²SCAN"}, "the_hole's_capture_is": {"inverted": "HSE06, DD-r²SCAN, HISS and r²SCAN"}, "range_of_λ_among_the_hybrids_as_percent_of_its_mean": 14}, "atoms_in_HSE06": {"orbital_that_takes_the_carrier": "By Löwdin's projections at x = 0.5 and one k-point, which can make like atoms differ, it has 47% on Ge1 (mostly s), 8% on O8 (mostly p), 8% on O9 (mostly p) and 8% on O7 (mostly p), and 2% on the half of the atoms that is furthest from the defect.", "bonds_and_near_distances_that_change_most_Å_from_0_to_-1": ["O9–Ge1 1.935 → 2.178", "O8–Ge1 1.935 → 2.177", "O7–Ge1 1.935 → 2.177", "Al4–O9 1.990 → 1.870", "Al3–O8 1.990 → 1.870", "Al2–O7 1.990 → 1.871"], "columns": "atom | place at x = 0, in Å from the defect's middle | move to x = 1, in Å | moments at x = 0 and 1, in μB | Bader charges likewise", "nearest_atoms": ["C1 | 0.00 0.00 1.78 | 0.00 0.00 0.02 | 0.00 0.00 | 0.84 0.84", "Ge1 | 0.00 0.00 -2.13 | 0.00 0.00 0.08 | 0.00 0.41 | 2.62 1.99", "O1 | 0.76 -1.18 1.31 | 0.00 0.00 0.02 | 0.00 0.00 | -1.43 -1.43", "O2 | 0.64 1.25 1.31 | 0.00 0.00 0.02 | 0.00 0.00 | -1.43 -1.43", "O3 | -1.40 -0.07 1.31 | 0.00 0.00 0.02 | 0.00 0.00 | -1.43 -1.43", "O4 | 1.54 0.02 -1.10 | 0.05 0.03 0.07 | 0.00 0.06 | -1.57 -1.58", "O5 | -0.79 1.32 -1.10 | -0.05 0.03 0.07 | 0.00 0.06 | -1.57 -1.58", "O6 | -0.75 -1.34 -1.10 | 0.00 -0.06 0.07 | 0.00 0.06 | -1.57 -1.58", "O7 | -1.64 0.10 -3.15 | -0.21 0.03 -0.03 | 0.00 0.10 | -1.60 -1.65", "O8 | 0.73 -1.47 -3.15 | 0.08 -0.20 -0.03 | 0.00 0.10 | -1.60 -1.65", "O9 | 0.91 1.37 -3.15 | 0.13 0.17 -0.03 | 0.00 0.10 | -1.60 -1.65", "Al1 | 0.00 0.00 3.88 | 0.00 0.00 0.02 | 0.00 0.00 | 2.57 2.57", "Al2 | -2.37 1.38 -4.50 | -0.02 -0.02 0.01 | 0.00 0.01 | 2.59 2.58", "Al3 | -0.01 -2.74 -4.50 | 0.02 -0.01 0.01 | 0.00 0.01 | 2.59 2.58", "Al4 | 2.38 1.36 -4.50 | -0.01 0.03 0.01 | 0.00 0.01 | 2.59 2.58"]}, "curves_in_HSE06": {"columns": "x | Q in u½Å | the cell's energy in eV above its own minimum, of C_Al–Ge_Al(0) | of C_Al–Ge_Al(-1). Brackets mark a point that the curve leaves out, as one charge's electrons are changing their state there or before it, and a dash one that wasn't obtained.", "points": ["-0.98 | -2.00 | 2.636 | –", "-0.75 | -1.53 | 1.430 | –", "-0.52 | -1.05 | 0.625 | (2.347)", "-0.27 | -0.56 | 0.164 | (1.858)", "0.00 | 0.00 | 0.000 | (1.464)", "0.25 | 0.51 | 0.121 | 0.928", "0.50 | 1.02 | 0.457 | 0.420", "0.75 | 1.53 | 0.977 | 0.104", "1.00 | 2.04 | 1.657 | 0.000", "1.29 | 2.63 | 2.613 | 0.134", "1.61 | 3.29 | 3.875 | 0.589", "1.96 | 3.99 | 5.331 | 1.387", "2.33 | 4.74 | 7.006 | 2.585"]}, "host_crystal": {"primitive_cell_Å": ["-4.7596 0.0000 0.0000", "2.3798 -4.1219 0.0000", "-2.3798 1.3740 4.3321"], "supercell_matrix": [[-2, -3, -1], [0, 2, -1], [3, 0, -1]], "nearest_image_Å": 12.7, "means_over_directions_in_r²SCAN": {"optical_permittivity": 3.1, "static_permittivity": 10.1, "mean_longitudinal_optical_phonon_meV": 108}, "masses_of_one_band_and_valley_in_HSE06": {"electron": {"density_of_states": 0.38, "harmonic_mean": 0.38}, "hole": {"density_of_states": 2.1, "harmonic_mean": 0.9}}}, "notes_on_the_results": {"notes_with_values_in_HSE06_unless_they_name_another_method": ["In C_Al–Ge_Al(0), C has left its site.", "This C_Al–Ge_Al(-1) lies 1.38 eV above the lowest that was found at that charge, and so is metastable. The level between the two charges' lowest states is at 5.39 eV from the valence band's edge.", "In C_Al–Ge_Al(-1), C has left its site.", "C_Al–Ge_Al(-1) is never the lowest charge (a negative U), by at least 0.11 eV: 0 and -2 are equal at 5.28 eV from the valence band's edge."]}, "run_times": ["HSE06 relaxation and search for lower electronic states in our DFT code, 4 runs (190 atoms): 19 to 40 s each on one H100.", "HSE06 in our DFT code: both charges' relaxations, the points of both curves, and the searches for lower electronic states (190 atoms): 143 s on one H100.", "HSE06 relaxation of the perfect supercell, and band edges in the primitive cell, in our DFT code (190 atoms): 22 s on one H200.", "HSE06 electron–phonon couplings with the band edges in our DFT code (190 atoms): 129 s on one H100.", "DD-r²SCAN in our DFT code: both charges' relaxations, the points of both curves, and the searches for lower electronic states (190 atoms): 172 s on one H100.", "DD-r²SCAN relaxation of the perfect supercell, and band edges in the primitive cell, in our DFT code (190 atoms): 14 s on one H200.", "HISS in our DFT code: both charges' relaxations, the points of both curves, and the searches for lower electronic states (190 atoms): 218 s on one H100.", "HISS relaxation of the perfect supercell, and band edges in the primitive cell, in our DFT code (190 atoms): 28 s on one H200.", "r²SCAN in our DFT code: both charges' relaxations, the points of both curves, and the searches for lower electronic states (190 atoms): 658 s on 32 vCPUs (AMD EPYC 9755).", "r²SCAN relaxation of the perfect supercell, and band edges in the primitive cell, in our DFT code (190 atoms): 12 s on 32 vCPUs (AMD EPYC)."]}